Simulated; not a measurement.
{"formula": "TaPt3Al2", "space_group": "P4/mmm", "property": "optical response and colour of a metal", "method": {"name": "r²SCAN", "program": "dft", "known_error": "In our tests on 21 metals, its reflectance near 633 nm missed the measured one by 4 percentage points in the median, but by 19 to 28 in copper, TiN and AuAl₂, and in an earlier test by 38 in VN."}, "notes": ["The spectrum is that of independent particles, without local fields or spin–orbit coupling. The free electrons' damping isn't calculated, but taken as 0.1 eV. The transitions between bands are smeared by 0.1 eV, and their lifetimes, which would smooth peaks and dips, are left out.", "A reflectance is a flat surface's at normal incidence, and the colour is that of its mirror reflection in daylight. They and ε are means over polarisations. The film is free-standing and has that mean ε, and the sunlight is AM1.5G. The sphere is far smaller than the wavelength, and a value for a range is a mean over photon energy. The dip is the lowest clear local minimum from 390 to 750 nm, and its place is only rough.", "The lowest plasmon is taken as the first energy at which ε₁ rises through zero with an ε₂ under 2, or under 5 if that zero is sharp. The strongest peak of energy loss can lie far higher. Over 8 eV ε₁ often grazes zero, so the plasmon can be many eV wide, and another zero could have counted. Its energy hasn't been tested against measurement."], "structure": {"cell": {"a": 2.839, "c": 11.112}, "sites": [["Ta", "1a", 0, 0, 0], ["Pt", "1d", 0.5, 0.5, 0.5], ["Pt", "2h", 0.5, 0.5, 0.1834], ["Al", "2g", 0, 0, 0.3394]], "relaxed_in": "r²SCAN", "starting_structure": "a calculated one from the Alexandria database"}, "values": {"unscreened_plasma_energy_of_free_electrons_eV": 5.74, "polarisation_of_plasmon_and_onset": "none, as they are those of the mean ε", "lowest_plasmon_eV": 18.7, "interband_onset_eV": null, "reflectance_percent": {"450 nm": 45, "550 nm": 49, "633 nm": 53, "650 nm": 55}, "permittivity_at_633_nm": {"ε1": -3.1, "ε2": 14}, "dip_in_reflectance": {"wavelength_nm": 410, "reflectance_percent": 41}, "interband_ε2": {"0.5 eV": 44, "0.75 eV": 41, "1 eV": 32, "1.25 eV": 26, "1.5 eV": 23, "2 eV": 14, "3 eV": 12, "5 eV": 7.6}, "plasmonic_quality_−ε1/ε2_at_633_nm": 0.22, "colour_CIELAB": {"L*": 76, "a*": 0, "b*": 5, "C*": 5}, "sunlight_absorbed_by_an_opaque_piece_percent": 40, "daylight_through_a_10_nm_film_percent": 30, "width_of_hyperbolic_range_eV": 0.0, "absorption_of_a_small_sphere_in_water_um2_per_um3": {"400 to 700 nm": 17, "700 to 1350 nm": 5.7}, "mean_interband_ε2_from_800_to_2500_nm": 33}, "ground_state": {"method": "r²SCAN", "program": "dft", "energy_above_hull_meV_per_atom": 87, "magnetic_order": "none"}, "notes_on_the_results": {"notes": ["The mean ε₁ first rises through zero at 2.15 eV, but with an ε₂ of 14 that is too damped to count as a plasmon. The lowest zero that is sharp, or has little loss, is the plasmon at 18.70 eV.", "Up to 8 eV, the mean ε₂ of the transitions between bands has a local peak of 15 at 3.4 eV. It is already over 1 at 0.3 eV, the lowest energy that is looked at, so no onset is given. A clear window, in which it stays under 1 just above the plasmon, is looked for only where the plasmon lies under 5 eV.", "At 633 nm, by axis, ε is 0.97 + 14i across c and −11 + 15i along c. Depending on the polarisation, it reflects 46% across c and 67% along c, a contrast of 21 points.", "Between 0.5 and 5 eV, a small sphere of it in water absorbs with its most prominent peak at 2.88 eV, where its cross-section for each volume is 22 μm² per μm³ and ε is −1.6 + 10i for the polarisation that absorbs most. By 5 eV that cross-section has risen further, to 57. The sphere's plasmon needs ε₁ near −3.5 and a small ε₂.", "From 1.90 eV to 2.95 eV, ε₁ is negative for one polarisation and positive for another, and that is the widest of several such stretches. But to count as hyperbolic it has to be larger in size than ε₂ in both, and no such range is 0.05 eV wide. Within that stretch it comes nearest at 2.72 eV, where ε is 3.1 + 13i across c and −2.8 + 12i along c."]}, "run_times": {"this_property": ["r²SCAN single point with independent-particle optics (6 atoms, 676 k-points, 338-point k-mesh for the optics, 86 bands, k·p interpolation between the k-points): 33 s on 4 vCPUs (AMD EPYC)."]}}